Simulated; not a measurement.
{"formula": "Cu2CdSiSe2S2", "space_group": "C2", "property": "surface energy and band edges", "of": {"face": "(2 0 1)", "terminations": ["half a plane of Cu, with Se at 0.29 Å beneath it as cut", "half a plane of Cu, with S at 0.36 Å beneath it as cut"]}, "method": {"name": "r²SCAN on a slab", "program": "dft"}, "notes": ["The cut leaves half of one plane on each side, and a face that ends in a whole plane can have very different values.", "The cut breaks 3.6 Cu–S (2.28 to 2.29 Å), 3.6 Cu–Se (2.44 Å), 1.8 Cd–S (2.56 Å) and 1.8 Si–Se (2.29 Å) bonds per nm², for the two new faces together.", "The slab's two sides differ, so its energy and stress are their means, and any pair of numbers is in the order of the terminations.", "The slab is bare and stoichiometric. A learned potential (PET-OMat) chose its cut.", "The remaining notes are on the crystal's structure and ground state.", "r²SCAN puts Cu's and Ag's filled d levels too high, so such a compound's gap is typically 0.6 to 1.1 eV too narrow, and can close."], "caution": "Some of these results are doubtful; see the notes after them.", "values": {"mean_surface_energy_J_per_m2": null, "ionisation_energy_eV": null, "electron_affinity_eV": null}, "structure": {"cell": {"a": 11.878, "b": 5.59, "c": 5.598, "beta": 117.18}, "sites": [["Cu", "4c", 0.2504, 0, 0.2791], ["Cd", "2a", 0, 0.4972, 0], ["Si", "2b", 0, 0.018, 0.5], ["Se", "4c", 0.1342, 0.7866, 0.8546], ["S", "4c", 0.1269, 0.2277, 0.4059]], "relaxed_in": "r²SCAN", "starting_structure": "a calculated one from the Open Quantum Materials Database", "slab": {"atoms": 96, "thickness_A": 18.0, "surface_cell": {"a": 10.24, "b": 11.18, "gamma": 105.8}}}, "ground_state": {"method": "r²SCAN", "program": "dft", "energy_above_hull_meV_per_atom": 12, "magnetic_order": "none"}, "notes_on_the_results": {"notes": ["As cut, the slab has an electric field inside, from a polar cut or from charge that passes between its sides, and it wasn't relaxed. Another termination of this face needn't have one. Such a field tilts a slab's levels, and makes its energy depend on its thickness. So its figures are unreliable, and none is given as a value."], "on_the_method": {"known_error": "None applies, since it gives no value."}}, "run_times": {"this_property": ["The learned potential PET-OMat, first guess at the structure, which DFT may not use (8 atoms): 7 s on 4 vCPUs (AMD EPYC).", "The learned potential PET-OMat, screening and relaxations of candidate slabs, 3 runs (at most 128 atoms): from 89 s (1 face) to 4.0 min (15 faces) on 16 vCPUs (AMD EPYC), summing to 7.5 min.", "r²SCAN relaxation in a fixed cell (24 atoms, 9 k-points, cell with vacuum, 5 steps): 52 s on 4 vCPUs (Intel Xeon 6975P-C).", "r²SCAN relaxation in a fixed cell (32 atoms, 9 k-points, cell with vacuum, 4 steps): 20 s on 16 vCPUs (Intel Xeon).", "r²SCAN single point, 2 runs: 23 s (8 atoms, 80 k-points) and 27 s (24 atoms, 16 k-points, cell with vacuum) on 4 vCPUs.", "r²SCAN single point (32 atoms, 16 k-points, cell with vacuum): 28 s on 16 vCPUs (Intel Xeon).", "r²SCAN single point with band energies (32 atoms, 16 k-points, bands at 28 k-points, cell with vacuum): 48 s on 16 vCPUs (AMD EPYC).", "r²SCAN single point with band energies (8 atoms, 48 k-points, bands at 1 k-point): 6 s on 4 vCPUs (Intel Xeon 6975P-C).", "HSE06 single point with band energies (8 atoms, 5×5×5 k-mesh, bands at 2 k-points): 43 s on 16 vCPUs (Intel Xeon).", "r²SCAN single point with band energies (8 atoms, 5×5×5 k-mesh, bands at 1 k-point): 15 s on 4 vCPUs (AMD EPYC).", "r²SCAN single point with band energies, 2 runs (8 k-points, cell with vacuum): 92 s (48 atoms, bands at 22 k-points) and 2.2 min (72 atoms, bands at 18 k-points) on 16 vCPUs (AMD EPYC).", "r²SCAN single point, 5 runs: from 9 s (8 atoms, 64 k-points) to 39 s (48 atoms, 3 k-points, cell with vacuum) on 4 vCPUs (AMD EPYC), summing to 1.9 min.", "r²SCAN single point, 9 runs: from 14 s (32 atoms, 6 k-points, cell with vacuum) to 4.7 min (96 atoms, 30 k-points, cell with vacuum) on 16 vCPUs (AMD EPYC), summing to 9.7 min.", "HSE06 single point, 3 runs (cell with vacuum): from 43 s (24 atoms, 9 k-points) to 1.8 min (48 atoms, 3 k-points) on 16 vCPUs (AMD EPYC), summing to 3.9 min.", "r²SCAN relaxation in a fixed cell, 4 runs (6 k-points, cell with vacuum): from 30 s (32 atoms, 7 steps) to 78 s (72 atoms, 6 steps) on 16 vCPUs (AMD EPYC), summing to 3.2 min.", "Together these used 8.4 vCPU-hours.", "These runs were for 4 cuts of its faces together."]}}